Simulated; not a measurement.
{"formula": "YbFeNiGe2", "space_group": "I-4m2", "property": "relaxed structure and formation energy", "method": {"name": "r²SCAN", "program": "dft", "known_error": "On magnetic metals in our tests, it missed measured formation enthalpies by 0.08 eV per atom and volumes by 2% on average. Its competing phases and elements may have used any of our builds. Put on one zero, their energies agreed within 0.13 meV per atom in nine of ten, but about one magnetic run in fifty ended in another state."}, "notes": ["A learned potential took the relaxation's first steps, and DFT finished it. No distortion of lower symmetry was looked for, except any that an order of spins or orbitals brings, so the crystal may be unstable against one.", "The values with spin–orbit coupling rest on a further run, with no atom moved and the spins started along c. All the others leave it out.", "The hull is built from a list of measured and predicted phases of these elements, in the same method. Most of those were relaxed by a learned potential and then loosely by DFT, which in a few left the potential's cell as it was.", "In our tests the cohesive energies of 22 transition metals missed by 0.4 eV per atom on average, and a compound carries its elements' errors in proportion.", "The states at the Fermi level are averaged over about 0.1 eV.", "Our list of phases has no other structure of this formula, so none was compared.", "r²SCAN binds trivalent Yb too weakly, by about 0.6 eV for each Yb atom beyond its usual error, and divalent YbCl₂ by 0.4, in our tests against measurement. It also puts Yb's filled 4f levels too high, which narrows the gap of a compound of divalent Yb or closes it. r²SCAN puts the magnetic metals Cr, Fe and Co too low in energy beside many of their compounds, so one that has been made can seem unstable, most of all where that element is among its competing phases. In our tests, the formation energies of CoSb, Co₂P, Zr₂Co, HfCo₂, FeGe, FeSi and Cr₃Si lay about 0.1 to 0.2 eV per atom above measured ones, but those of Pt's alloys with Cr or Fe (CrPt₃, FePt, FePt₃ and Fe₃Pt) lay about as far below.", "r²SCAN can give a metal moments that are too large, or that the real one lacks, and can choose the wrong order."], "caution": "Some of these results are doubtful; see the notes after them.", "structure": {"cell": {"a": 4.008, "c": 10.163}, "sites": [["Yb", "2a", 0, 0, 0], ["Fe", "2c", 0, 0.5, 0.25], ["Ni", "2d", 0, 0.5, 0.75], ["Ge", "4e", 0, 0, 0.375]], "relaxed_in": "r²SCAN", "before_relaxation": {"source": "a calculated one from the Open Quantum Materials Database", "space_group": "I-4m2", "cell": {"a": 3.944, "c": 10.372}, "sites": [["Yb", "2a", 0, 0, 0], ["Fe", "2c", 0, 0.5, 0.25], ["Ni", "2d", 0, 0.5, 0.75], ["Ge", "4e", 0, 0, 0.3723]]}}, "values": {"formation_energy_eV_per_atom": -0.484, "energy_above_hull_meV_per_atom": 41, "cohesive_energy_eV_per_atom": 4.3, "band_gap_eV": 0.0, "states_at_fermi_level_per_eV_per_atom": 0.92, "unenhanced_sommerfeld_coefficient_mJ_per_K2_per_mol_of_atoms": 2.17, "density_g_per_cm3": 8.81, "volume_Å3_per_atom": 16.32, "magnetic_order": "antiferromagnetic", "kind_of_order_is_decided_in_this_method": true, "net_moment_μB_per_formula_unit": 0.0, "formation_energy_with_spin_orbit_eV_per_atom": -0.494, "band_gap_with_spin_orbit_eV": 0.0, "states_at_fermi_level_with_spin_orbit_per_eV_per_atom": 1.62, "dimensions_of_bonding": 3, "is_polar": false, "nearest_neighbours_Å": {"Fe–Ge": 2.37, "Ni–Ge": 2.37, "Yb–Ge": 3.11}, "neighbours": {"Yb": "8 Ge at 3.11 Å, 4 Fe at 3.24 Å and 4 Ni at 3.24 Å", "Fe": "4 Ge at 2.37 Å, 4 Ni at 2.83 Å and 4 Yb at 3.24 Å", "Ni": "4 Ge at 2.37 Å, 4 Fe at 2.83 Å and 4 Yb at 3.24 Å", "Ge": "2 Fe at 2.37 Å, 2 Ni at 2.37 Å, 1 Ge at 2.54 Å and 4 Yb at 3.11 Å"}, "lowest_mixture_of_other_formulas": [{"formula": "YbNiGe2", "space_group": "Cmcm", "share_of_atoms": 0.693, "formation_energy_eV_per_atom": -0.655, "structure_is_by_analogy": true}, {"formula": "Fe15Ge", "space_group": "Cmmm", "share_of_atoms": 0.213, "formation_energy_eV_per_atom": -0.034, "structure_is_by_analogy": true}, {"formula": "Yb3Ni2Ge4", "space_group": "C2/m", "share_of_atoms": 0.06, "formation_energy_eV_per_atom": -0.717, "structure_is_by_analogy": true}, {"formula": "YbNi2Ge2", "space_group": "I4/mmm", "share_of_atoms": 0.033, "formation_energy_eV_per_atom": -0.628, "structure_is_from": "the Materials Project"}], "energy_above_that_mixture_meV_per_atom": 41}, "notes_on_the_results": {"notes": ["The formation energy is relative to fcc Yb, ferromagnetic bcc Fe, ferromagnetic fcc Ni and diamond Ge.", "In its magnetic order, a distortion strains the crystal by up to 0.3%, which is averaged out in the structure that is given.", "Spin–orbit coupling's change in the states at the Fermi level is so large that it may come from a sharp peak in the density of states, and is then unreliable."]}, "run_times": {"relaxation_and_ground_state": ["The learned potential PET-OMat, first guess at the structure, which DFT may not use (5 atoms): 7 s on 4 vCPUs (Intel Xeon).", "r²SCAN single point, 9 runs: from 6 s (5 atoms, 400 k-points, light settings) to 33 s (10 atoms, 196 k-points, spin-polarised, light settings) on 4 vCPUs (Intel Xeon), summing to 2.4 min.", "r²SCAN single point, 2 runs (10 atoms, spin-polarised): 10 s (288 k-points, light settings) and 43 s (560 k-points) on 16 vCPUs.", "r²SCAN relaxation, 2 runs (5 atoms, 512 k-points, 6 steps): 21 s and 32 s (spin-polarised) on 4 vCPUs (Intel Xeon).", "r²SCAN relaxation, 2 runs (spin-polarised): 10 s (5 atoms, 1,125 k-points, 5 steps) and 40 s (10 atoms, 240 k-points, 4 steps) on 16 vCPUs.", "r²SCAN single point with band energies (10 atoms, 560 k-points, bands at 254 k-points, spin-polarised): 70 s on 16 vCPUs (Intel Xeon).", "r²SCAN single point with density of states (10 atoms, 5×5×5 k-mesh, 10×10×10 k-mesh for the density of states, spin-polarised): 29 s on 16 vCPUs (Intel Xeon).", "r²SCAN+SOC single point with density of states (10 atoms, 5×5×5 k-mesh, 10×10×10 k-mesh for the density of states): 52 s on 16 vCPUs (AMD EPYC).", "Together these used 81 vCPU-minutes."]}}